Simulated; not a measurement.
{"formula": "K(IF5)2(HF2)", "space_group": "I4/mcm", "property": "vacancy", "of": {"defect": "K vacancy", "charge": 0}, "method": {"name": "r²SCAN supercell, relaxed in a fixed cell", "program": "dft", "known_error": "In 25 pure metals the vacancy's energy was 0.3 eV from the measured one on average and up to 1.1 eV off, and five vacancies other than O's in compounds with a gap were 0.2 to 1.1 eV too low; no alloy or metallic compound was checked, and of magnetic compounds only two oxides, whose O vacancies were 0.3 and 0.9 eV too high."}, "notes": ["It is in a supercell of 128 atoms that repeats every 13.9 Å.", "In the compound the chemical potential of K is at most its element's, and wherever it is lower, the vacancy costs less by as much.", "Only the neutral defect was calculated, though in a crystal with a gap a charged one may cost less.", "The values leave out spin–orbit coupling.", "The remaining notes are on the crystal's structure and ground state.", "The gap of a halide in r²SCAN is typically 25 to 35% too narrow, by our tests.", "With spin–orbit coupling a gap in r²SCAN is usually too narrow, so it needn't be nearer the real one than the gap without."], "caution": "Some of these results are doubtful; see the notes after them.", "values": {"formation_energy_with_its_atom_put_in_its_element_eV": 7.33, "the_same_with_no_atom_moved_eV": 7.55, "element_as": "bcc K (space group Im-3m)", "change_of_net_moment_muB": 1.0}, "structure": {"cell": {"a": 9.812, "c": 10.586}, "sites": [["K", "4a", 0, 0, 0.25], ["H", "4b", 0, 0.5, 0.25], ["I", "8h", 0.157, 0.657, 0], ["F", "8g", 0, 0.5, 0.1422], ["F", "8h", 0.2907, 0.7907, 0], ["F", "32m", 0.0834, 0.2215, 0.3749]], "relaxed_in": "r²SCAN", "starting_structure": "a measured one from the Crystallography Open Database"}, "ground_state": {"method": "r²SCAN", "program": "dft", "energy_above_hull_meV_per_atom": 0, "magnetic_order": "none"}, "notes_on_the_results": {"notes": ["Relaxing moves the nearest atoms: 8 F by under 0.01 Å.", "The crystal's gap in r²SCAN is 5.36 eV, and the vacancy leaves 1.0 empty states about 0.1 eV above the valence band.", "Many real oxides, nitrides and halides trap a hole on one or two anions beside a cation's vacancy, and a functional without exact exchange tends to spread it. So such a vacancy's empty levels may lie much deeper in the gap, and nothing here shows that it is a shallow acceptor.", "A learned potential (PET-OMat) gave DFT its first guess, and found no other low minimum by pushing the atoms around this vacancy."]}, "run_times": {"this_property": ["The learned potential PET-OMat, relaxations of a supercell with a vacancy (127 atoms, 1 defect position): 10 min on 16 vCPUs (AMD EPYC).", "r²SCAN relaxation in a fixed cell, 3 runs (4 k-points): from 37 s (128 atoms, 6 steps) to 59 s (127 atoms, spin-polarised, 2 steps) on 16 vCPUs (AMD EPYC), summing to 2.2 min.", "r²SCAN single point, 5 runs: from 26 s (128 atoms, 2×2×2 k-mesh) to 46 s (127 atoms, 4 k-points, spin-polarised) on 16 vCPUs (AMD EPYC), summing to 3.1 min.", "r²SCAN single point, 2 runs (32 atoms): 11 s (16 k-points) and 12 s (32 k-points) on 4 vCPUs (AMD EPYC).", "Together these used 4.1 vCPU-hours.", "Its runs, timed or not, include those on the perfect crystal, but not any shared ones behind its element's energy."]}}